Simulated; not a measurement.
{"material": "amorphous Sn₇₆Ga₂₄ oxide", "family": "amorphous oxide semiconductors", "design": {"base": "Sn", "second": "Ga", "second_percent": 24, "third": null, "third_percent": 0, "fourth": null, "fourth_percent": 0}, "nominal_atomic_percent": {"Ga": 8.33, "O": 65.28, "Sn": 26.39}, "method": "One cell of this glass, which learned potentials quenched from the melt and DFT then relaxed. One cell's values scatter about the glass's. Springs kept the hot anions from pairing. So fast a quench leaves more disorder than a real glass has, and the composition may really crystallise or unmix. VASP then calculated the cells in r²SCAN+rVV10 at one k-point, without spin. A learned potential proposes how the ions follow a strain or a field, and directions in which it slides are pinned. That can leave one cell's modulus a fifth too high. The moduli are Voigt's averages, an upper bound. Neighbours are counted within 1.32 times the cation's usual distance to its three nearest anions, and their means are over the cations. The mean bond length averages each kind of bond's median. The formation energy is from the elements' crystals and molecules, with no correction. The electrons' responses are plain r²SCAN's. The spectrum is of independent electrons on a finer mesh, with the empty bands raised by HSE06's shift. Tauc's line is fitted where α is 30,000 to 200,000 per cm, and no gap is given where it ends well below the cells' lowest transitions. The index is at 633 nm, from ε∞ in a finite field, with that spectrum's dispersion.", "check_against_measurements": {"summary": "Against measurements on dense films and bulk glasses of oxides and oxynitrides, this method's mean error, and its root-mean-square error in a change, were: density 1% low and 5% (45 cases); Young's modulus 18% low and 21% (29 cases); index 1% high and 3% (34 cases); dielectric constant κ 3% low and 37% (76 cases); Tauc gap 13% low and 23% (31 cases, and 1 with no value). Over amorphous materials of all sorts, they were 1% high and 2% for 50 bond lengths, and 1% high and 13% for 53 coordination numbers. No formation energy or thermal conductivity was compared.", "properties": {"density": {"bar": "met", "least_change_taken_as_resolved": "12%"}, "Young's modulus": {"bar": "missed, with an error in a change of 21% (23% among films), against a bar of 11% and 64% for predicting no change", "least_change_taken_as_resolved": "26%"}, "refractive index": {"bar": "missed, with an error in a change of 4.1% among films, against a bar of 3.5% and 19% for predicting no change", "least_change_taken_as_resolved": "7%"}, "dielectric constant κ": {"bar": "missed, with an error in a change of 37% (45% among films), against a bar of 15% and 90% for predicting no change", "least_change_taken_as_resolved": "57%"}, "mean bond length": {"bar": "missed, with an error in a change of 2.7% among films, against a bar of 2% and 22% for predicting no change", "least_change_taken_as_resolved": "4%"}, "mean coordination number": {"bar": "missed, with an error in a change of 13% (15% among films), against a bar of 10% and 69% for predicting no change", "least_change_taken_as_resolved": "17%"}}}, "atoms_in_the_cell": {"Ga": 8, "O": 64, "Sn": 26}, "density_g_per_cm3": 6.56, "youngs_modulus_gpa": 158.984, "mean_coordination": 5.853, "mean_bond_length_angstrom": 2.039, "formation_energy_ev_per_atom": -1.816, "static_dielectric_constant": 14.206, "bulk_modulus_gpa": 137.014, "shear_modulus_gpa": 60.839, "hse06_gap_between_levels_at_gamma_ev": 2.72, "failures": [], "structure_from_the_learned_potential": {"cubic_cell_side_angstrom": 10.587, "positions_angstrom": {"Ga": [[6.123, 2.44, 5.934], [7.571, 9.057, 4.025], [7.735, 3.546, 3.903], [3.98, 0.685, 7.147], [9.803, 4.192, 8.986], [10.512, 5.081, 4.184], [6.488, 1.709, 9.286], [1.303, 0.233, 6.461]], "O": [[5.31, 0.708, 10.386], [2.558, 0.897, 0.44], [3.455, 4.391, 4.242], [9.935, 8.398, 8.814], [8.293, 5.738, 8.604], [5.874, 9.083, 4.733], [2.518, 1.761, 6.174], [5.954, 3.124, 4.175], [6.205, 4.352, 6.678], [8.69, 4.876, 4.775], [7.981, 10.336, 2.723], [8.803, 2.475, 2.893], [6.117, 7.657, 8.753], [10.124, 0.161, 7.479], [5.103, 0.893, 5.601], [4.688, 9.607, 7.714], [0.212, 1.3, 2.162], [7.829, 1.06, 0.047], [9.653, 6.668, 0.122], [0.34, 6.934, 3.761], [7.895, 9.256, 7.819], [3.237, 1.635, 3.316], [8.808, 9.805, 5.129], [9.798, 5.136, 2.34], [2.889, 9.839, 5.199], [0.886, 3.656, 3.282], [9.034, 3.868, 7.304], [0.754, 5.309, 8.948], [4.08, 5.62, 9.4], [5.783, 3.003, 1.408], [7.065, 6.267, 0.427], [7.119, 4.763, 2.456], [3.407, 8.479, 10.358], [0.21, 0.311, 10.227], [2.071, 7.403, 8.265], [5.359, 0.506, 2.415], [5.644, 5.971, 4.096], [10.057, 6.575, 6.606], [7.911, 2.114, 5.428], [3.365, 3.601, 1.543], [0.151, 2.582, 8.348], [2.92, 9.538, 2.401], [3.259, 7.322, 3.52], [0.892, 4.354, 5.663], [5.673, 8.504, 1.762], [0.716, 9.095, 6.015], [0.356, 9.643, 3.281], [3.306, 4.865, 6.857], [7.683, 7.42, 6.03], [1.024, 3.317, 0.185], [7.928, 1.33, 8.169], [8.036, 9.123, 0.031], [2.345, 0.326, 8.11], [2.193, 6.906, 5.657], [0.098, 1.457, 5.237], [0.62, 8.47, 0.987], [1.987, 6.335, 0.716], [3.164, 3.112, 9.265], [5.193, 2.097, 7.719], [4.752, 7.154, 6.732], [8.994, 3.678, 0.04], [6.274, 3.586, 9.421], [4.702, 5.945, 1.629], [8.187, 7.607, 2.965]], "Sn": [[6.191, 8.616, 6.807], [4.171, 1.715, 1.269], [0.818, 7.357, 9.844], [2.119, 2.89, 4.615], [4.079, 7.663, 8.679], [4.7, 4.122, 8.129], [3.613, 7.726, 1.577], [4.291, 10.552, 4.01], [4.9, 4.252, 2.853], [1.354, 5.774, 7.036], [9.513, 8.588, 6.71], [3.966, 6.129, 5.205], [8.069, 5.483, 6.6], [9.58, 0.637, 3.695], [1.568, 1.685, 9.416], [7.132, 4.255, 0.48], [7.966, 7.414, 9.582], [6.483, 6.737, 2.347], [1.233, 10.324, 1.48], [10.28, 3.242, 1.684], [9.963, 7.128, 2.035], [2.626, 4.607, 10.551], [1.688, 8.407, 4.356], [6.705, 10.294, 1.101], [9.361, 1.962, 6.833], [9.026, 10.494, 9.297]]}}, "structure_relaxed_by_dft": {"cubic_cell_side_angstrom": 10.572, "positions_angstrom": {"Ga": [[6.111, 2.433, 5.934], [7.568, 9.024, 4.024], [7.718, 3.526, 3.901], [3.971, 0.687, 7.148], [9.783, 4.196, 8.975], [10.487, 5.076, 4.18], [6.48, 1.713, 9.271], [1.307, 0.231, 6.453]], "O": [[5.299, 0.696, 10.367], [2.559, 0.898, 0.435], [3.439, 4.385, 4.241], [9.919, 8.397, 8.798], [8.284, 5.728, 8.598], [5.86, 9.066, 4.721], [2.525, 1.768, 6.176], [5.924, 3.106, 4.173], [6.193, 4.362, 6.669], [8.666, 4.873, 4.766], [7.982, 10.305, 2.715], [8.787, 2.457, 2.881], [6.116, 7.641, 8.74], [10.115, 0.172, 7.464], [5.105, 0.871, 5.601], [4.684, 9.599, 7.723], [0.227, 1.3, 2.164], [7.826, 1.068, 0.053], [9.643, 6.65, 0.108], [0.34, 6.921, 3.747], [7.878, 9.261, 7.798], [3.239, 1.633, 3.317], [8.805, 9.792, 5.125], [9.763, 5.123, 2.323], [2.882, 9.821, 5.192], [0.894, 3.666, 3.264], [9.018, 3.868, 7.285], [0.759, 5.305, 8.945], [4.073, 5.626, 9.392], [5.774, 2.991, 1.402], [7.057, 6.256, 0.434], [7.103, 4.747, 2.462], [3.405, 8.469, 10.348], [0.207, 0.316, 10.215], [2.074, 7.396, 8.253], [5.365, 0.504, 2.415], [5.636, 5.963, 4.096], [10.038, 6.565, 6.599], [7.905, 2.106, 5.414], [3.357, 3.592, 1.536], [0.161, 2.59, 8.331], [2.929, 9.54, 2.378], [3.255, 7.327, 3.521], [0.874, 4.331, 5.665], [5.671, 8.491, 1.758], [0.718, 9.072, 6.018], [0.364, 9.629, 3.278], [3.301, 4.851, 6.853], [7.665, 7.416, 6.012], [1.02, 3.32, 0.179], [7.92, 1.336, 8.149], [8.029, 9.112, 0.034], [2.341, 0.317, 8.108], [2.179, 6.883, 5.644], [0.112, 1.461, 5.215], [0.607, 8.467, 0.975], [1.973, 6.334, 0.73], [3.168, 3.109, 9.255], [5.182, 2.102, 7.711], [4.739, 7.157, 6.715], [8.981, 3.66, 0.038], [6.265, 3.596, 9.409], [4.686, 5.932, 1.625], [8.181, 7.584, 2.949]], "Sn": [[6.177, 8.615, 6.794], [4.169, 1.706, 1.265], [0.818, 7.355, 9.824], [2.102, 2.881, 4.608], [4.076, 7.667, 8.665], [4.694, 4.125, 8.127], [3.614, 7.72, 1.58], [4.292, 10.533, 4.006], [4.883, 4.239, 2.853], [1.35, 5.754, 7.029], [9.499, 8.577, 6.702], [3.958, 6.116, 5.198], [8.049, 5.481, 6.591], [9.568, 0.632, 3.685], [1.571, 1.689, 9.4], [7.129, 4.243, 0.488], [7.952, 7.399, 9.579], [6.469, 6.716, 2.349], [1.238, 10.313, 1.472], [10.27, 3.233, 1.68], [9.951, 7.104, 2.019], [2.619, 4.607, 10.541], [1.677, 8.392, 4.36], [6.703, 10.282, 1.1], [9.358, 1.969, 6.82], [9.014, 10.483, 9.28]]}}, "run_times": ["melt and quench on the learned potential PET-MAD-S 1.6 (with VASP's single points, to correct its pressure), 6 runs (98 atoms): 1,861 to 5,890 s each on 16 vCPUs (AMD EPYC).", "r²SCAN+rVV10 relaxation in VASP, 6 runs (98 atoms): 491 to 3,114 s each on 16 vCPUs (AMD EPYC, Intel Xeon).", "r²SCAN response to a field in VASP, 4 runs (98 atoms): 1,209 to 3,885 s each on 16 vCPUs (AMD EPYC, Intel Xeon).", "r²SCAN+rVV10 force constants in VASP, 4 runs (98 atoms): 1,051 to 1,939 s each on 16 vCPUs (AMD EPYC).", "r²SCAN+rVV10 elastic constants in VASP, 6 runs (98 atoms): 1,574 to 3,312 s each on 16 vCPUs (AMD EPYC, Intel Xeon).", "HSE06 levels in VASP, 4 runs (98 atoms): 263 to 392 s each on 16 vCPUs (AMD EPYC, Intel Xeon).", "r²SCAN optical spectrum in VASP, 4 runs (98 atoms): 1,097 to 1,161 s each on 16 vCPUs (AMD EPYC, Intel Xeon)."]}